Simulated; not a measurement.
{"formula": "Mg2Ag4Au3", "space_group": "C2/m", "property": "relaxed structure and formation energy", "method": {"name": "r²SCAN", "program": "dft", "known_error": "On alloys and other crystals with few anions or none in our tests, it missed measured formation enthalpies by 0.05 eV per atom and volumes by 1.5% on average. Its competing phases and elements may have used any of our builds. Put on one zero, their energies agreed within 0.13 meV per atom in nine of ten, but about one magnetic run in fifty ended in another state."}, "notes": ["A learned potential took the relaxation's first steps, and DFT finished it. No distortion of lower symmetry was looked for, except any that an order of spins or orbitals brings, so the crystal may be unstable against one.", "The values with spin–orbit coupling rest on a further run, with no atom moved. All the others leave it out.", "The hull is built from a list of measured and predicted phases of these elements, in the same method. Most of those were relaxed by a learned potential and then loosely by DFT, which in a few left the potential's cell as it was.", "In our tests the cohesive energies of 22 transition metals missed by 0.4 eV per atom on average, and a compound carries its elements' errors in proportion.", "The states at the Fermi level are averaged over about 0.1 eV.", "A label such as Ag1 counts that element's sites, in the structure's order.", "The formation energy is relative to hcp Mg, fcc Ag and fcc Au.", "Our list of phases has no other structure of this formula, so none was compared."], "structure": {"cell": {"a": 9.367, "b": 4.068, "c": 8.758, "beta": 110.67}, "sites": [["Mg", "4i", 0.3329, 0, 0.7724], ["Ag", "4i", 0.0022, 0, 0.6683], ["Ag", "4i", 0.3335, 0, 0.1085], ["Au", "2a", 0, 0, 0], ["Au", "4i", 0.3309, 0, 0.4402]], "relaxed_in": "r²SCAN", "before_relaxation": {"source": "a calculated one from the Alexandria database", "space_group": "C2/m", "cell": {"a": 9.45, "b": 4.063, "c": 8.924, "beta": 109.95}, "sites": [["Mg", "4i", 0.333, 0, 0.7733], ["Ag", "4i", 0.0023, 0, 0.6682], ["Ag", "4i", 0.3329, 0, 0.1091], ["Au", "2a", 0, 0, 0], ["Au", "4i", 0.3303, 0, 0.4401]]}}, "values": {"formation_energy_eV_per_atom": -0.268, "energy_above_hull_meV_per_atom": 30, "cohesive_energy_eV_per_atom": 3.06, "band_gap_eV": 0.0, "states_at_fermi_level_per_eV_per_atom": 0.25, "unenhanced_sommerfeld_coefficient_mJ_per_K2_per_mol_of_atoms": 0.6, "density_g_per_cm3": 11.39, "volume_Å3_per_atom": 17.35, "magnetic_order": "none", "formation_energy_with_spin_orbit_eV_per_atom": -0.271, "band_gap_with_spin_orbit_eV": 0.0, "states_at_fermi_level_with_spin_orbit_per_eV_per_atom": 0.26, "dimensions_of_bonding": 3, "is_polar": false, "nearest_neighbours_Å": {"Mg–Au": 2.82, "Ag–Ag": 2.85}, "neighbours": {"Mg": "5 Au (2 at 2.82, 2 at 2.89 and 1 at 2.90 Å) and 7 Ag at 2.90 to 2.97 Å [cuboctahedron]", "Ag1": "3 Ag (2 at 2.86 and 1 at 2.93 Å), 3 Mg (1 at 2.90 and 2 at 2.92 Å) and 6 Au (2 at 2.90, 1 at 2.91 and 3 at 2.92 Å) [cuboctahedron]", "Ag2": "4 Ag (2 at 2.85 and 2 at 2.86 Å), 4 Au (1 at 2.91, 2 at 2.92 and 1 at 2.93 Å) and 4 Mg (1 at 2.92, 1 at 2.94 and 2 at 2.97 Å) [cuboctahedron]", "Au1": "4 Mg at 2.89 Å and 8 Ag (2 at 2.91, 4 at 2.92 and 2 at 2.93 Å) [cuboctahedron]", "Au2": "3 Mg (2 at 2.82 and 1 at 2.90 Å), 6 Ag (2 at 2.90, 1 at 2.91 and 3 at 2.92 Å) and 3 Au (2 at 2.94 and 1 at 2.97 Å) [cuboctahedron]"}, "lowest_mixture_of_other_formulas": [{"formula": "Ag8Au", "space_group": "I4/mmm", "share_of_atoms": 0.5, "formation_energy_eV_per_atom": -0.03, "structure_is_from": "Alexandria"}, {"formula": "Mg2Au3", "space_group": "I4/mmm", "share_of_atoms": 0.278, "formation_energy_eV_per_atom": -0.533, "structure_is_from": "Alexandria"}, {"formula": "MgAu", "space_group": "Pm-3m", "share_of_atoms": 0.222, "formation_energy_eV_per_atom": -0.61, "structure_is_from": "the Materials Project"}], "energy_above_that_mixture_meV_per_atom": 30}, "notes_on_the_results": {"notes": ["The relaxed crystal is itself among the listed phases, one from Alexandria.", "No lower state came from starting with parallel spins."]}, "run_times": {"relaxation_and_ground_state": ["The learned potential PET-MAD, first guess at the structure, which DFT may not use (9 atoms): 11 s on 4 vCPUs (Intel Xeon).", "r²SCAN single point, 2 runs (9 atoms): 17 s (64 k-points, spin-polarised) and 25 s (240 k-points, light settings) on 4 vCPUs (Intel Xeon).", "r²SCAN single point, 3 runs (9 atoms): from 18 s to 21 s (both of those: 240 k-points, spin-polarised, light settings) on 16 vCPUs (Intel Xeon), summing to 59 s.", "r²SCAN relaxation, 2 runs (9 atoms): 11 s (240 k-points, 5 steps) and 17 s (576 k-points, 4 steps) on 16 vCPUs (Intel Xeon).", "r²SCAN single point with band energies (9 atoms, 288 k-points, bands at 432 k-points): 22 s on 16 vCPUs (Intel Xeon).", "r²SCAN single point with density of states (9 atoms, 144 k-points, 1,152-point k-mesh for the density of states): 16 s on 16 vCPUs (Intel Xeon).", "r²SCAN+SOC single point with density of states (9 atoms, 144 k-points, 1,152-point k-mesh for the density of states): 69 s on 16 vCPUs (Intel Xeon).", "Together these used 55 vCPU-minutes."]}}